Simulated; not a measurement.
{"formula": "C13H13ClN2O3", "space_group": "P2_1", "property": "relaxed structure and formation energy", "method": {"name": "r²SCAN+rVV10", "program": "dft", "known_error": "On molecular and organic crystals with hydrogen in our tests, none with a Hubbard U, it put 14 formation energies 0.1 eV per atom below their measured enthalpies, and made volumes 5% too small, on average. Its competing phases and elements may have used any of our builds. Put on one zero, their energies agreed within 0.13 meV per atom in nine of ten, but about one magnetic run in fifty ended in another state."}, "notes": ["The hull is built from a list of measured and predicted phases of these elements, in the same method. Most of those were relaxed by a learned potential and then loosely by DFT, which in a few left the potential's cell as it was.", "The formation energy leaves out zero-point energy, which matters with so much hydrogen, and in our tests those of compounds rich in N–H bonds lay 0.06 to 0.19 eV per atom below their measured enthalpies.", "The cohesive energy is relative to free atoms, and not to free molecules.", "An organic compound can lie far above the hull and still keep, since its bonds change only over high barriers.", "The groups are judged by their atoms' distances, and leave out bonds to metals.", "A label such as C1 counts that element's sites, in the structure's order.", "The formation energy is relative to graphite, H₂ molecules, O₂ molecules, N₂ molecules and Cl₂ molecules.", "Our list of phases has no other structure of this formula, so none was compared.", "In a crystal of molecules, the gap in r²SCAN+rVV10 was typically 35 to 45% narrower than by G₀W₀ in our tests."], "structure": {"cell": {"a": 8.833, "b": 5.685, "c": 12.327, "beta": 87.14}, "sites": [["C", "2a", -0.0034, 0.0132, 0.2067], ["C", "2a", 0.0367, 0.8509, 0.1269], ["C", "2a", 0.0611, 1, 0.3074], ["C", "2a", 0.1423, 0.6748, 0.1466], ["C", "2a", 0.1651, 0.8272, 0.3286], ["C", "2a", 0.207, 0.6622, 0.2486], ["C", "2a", 0.2683, 0.1129, 0.7204], ["C", "2a", 0.2918, 0.9864, 0.9165], ["C", "2a", 0.2996, 0.2627, 0.6354], ["C", "2a", 0.3173, 0.4738, 0.2726], ["C", "2a", 0.3288, 0.1474, 0.8232], ["C", "2a", 0.3957, 0.4577, 0.6499], ["C", "2a", 0.4217, 0.3375, 0.833], ["H", "2a", -0.0156, 0.8582, 0.0494], ["H", "2a", 0.0863, 0.6477, 0.809], ["H", "2a", 0.1702, 0.9531, 0.9247], ["H", "2a", 0.2145, 0.8156, 0.407], ["H", "2a", 0.1926, 0.9658, 0.7084], ["H", "2a", 0.251, 0.239, 0.5572], ["H", "2a", 0.253, 0.4101, 0.1017], ["H", "2a", 0.3481, 0.8162, 0.9058], ["H", "2a", 0.3254, 0.062, 0.9931], ["H", "2a", 0.3962, 0.5893, 0.4966], ["H", "2a", 0.475, 0.3814, 0.9076], ["H", "2a", 0.4711, 0.1248, 0.2374], ["H", "2a", 0.5029, 0.7506, 0.591], ["O", "2a", 0.1795, 0.5198, 0.0674], ["O", "2a", 0.3519, 0.3271, 0.1963], ["O", "2a", 0.3712, 0.4652, 0.3644], ["N", "2a", 0.4315, 0.6151, 0.5732], ["N", "2a", 0.4533, 0.4857, 0.749], ["Cl", "2a", 0.0071, 0.2013, 0.4088]], "relaxed_in": "r²SCAN+rVV10", "before_relaxation": {"source": "a measured one from the Crystallography Open Database", "space_group": "P2_1", "cell": {"a": 9.004, "b": 5.767, "c": 12.617, "beta": 90.42}, "sites": [["C", "2a", 0.0067, 0, 0.2023], ["C", "2a", 0.0521, 0.8446, 0.1249], ["C", "2a", 0.064, 0.9733, 0.304], ["C", "2a", 0.15, 0.6724, 0.1464], ["C", "2a", 0.1622, 0.8024, 0.3276], ["C", "2a", 0.2084, 0.6494, 0.2505], ["C", "2a", 0.2716, 0.1247, 0.717], ["C", "2a", 0.3003, 0.9977, 0.9103], ["C", "2a", 0.3031, 0.2671, 0.6344], ["C", "2a", 0.3152, 0.4623, 0.2756], ["C", "2a", 0.3336, 0.1548, 0.8183], ["C", "2a", 0.3976, 0.4471, 0.6496], ["C", "2a", 0.4247, 0.337, 0.8286], ["H", "2a", 0.0135, 0.8596, 0.055], ["H", "2a", 0.0615, 0.6208, 0.8138], ["H", "2a", 0.1925, 0.9858, 0.9191], ["H", "2a", 0.1995, 0.7878, 0.3979], ["H", "2a", 0.2049, 0.9994, 0.7056], ["H", "2a", 0.2593, 0.2408, 0.5667], ["H", "2a", 0.275, 0.4472, 0.091], ["H", "2a", 0.3416, 0.8434, 0.8966], ["H", "2a", 0.3451, 0.0616, 0.975], ["H", "2a", 0.388, 0.5812, 0.517], ["H", "2a", 0.4688, 0.3664, 0.8959], ["H", "2a", 0.481, 0.1112, 0.246], ["H", "2a", 0.485, 0.7222, 0.587], ["O", "2a", 0.1912, 0.5245, 0.0681], ["O", "2a", 0.3513, 0.3207, 0.2028], ["O", "2a", 0.3648, 0.4486, 0.3683], ["N", "2a", 0.436, 0.5983, 0.5745], ["N", "2a", 0.4568, 0.4817, 0.7468], ["Cl", "2a", 0.0068, 0.1646, 0.4024]]}}, "values": {"formation_energy_eV_per_atom": -0.279, "energy_above_hull_meV_per_atom": 201, "cohesive_energy_eV_per_atom": 4.97, "band_gap_eV": 2.83, "gap_is_direct": false, "least_direct_gap_eV": 2.92, "density_g_per_cm3": 1.51, "volume_Å3_per_atom": 9.66, "magnetic_order": "none", "covalent_groups_of_non_metals_per_formula_unit": {"C7H4ClO3": 1, "C6H9N2": 1}, "dimensions_of_bonding": 0, "is_polar": true, "nearest_neighbours_Å": {"H–O": 1.01, "H–N": 1.02, "C–H": 1.08, "C–O": 1.25, "C–N": 1.33, "C–C": 1.37, "C–Cl": 1.74}, "neighbours": {"C1, C2, C5, C7 and C9": "1 H at 1.08 to 1.09 Å and 2 C at 1.37 to 1.41 Å (C–C–C 119 to 122°)", "C3": "2 C at 1.38 and 1.39 Å (121° apart) and 1 Cl at 1.74 Å", "C4": "1 O at 1.34 Å and 2 C at 1.40 and 1.41 Å", "C6 and C11": "3 C at 1.37 to 1.49 Å", "C8": "3 H at 1.09 Å and 1 C at 1.49 Å", "C10": "2 O at 1.25 and 1.28 Å (123° apart) and 1 C at 1.49 Å", "C12": "2 N at 1.33 and 1.36 Å and 1 C at 1.41 Å", "C13": "1 H at 1.08 Å, 1 N at 1.35 Å and 1 C at 1.37 Å (N–C–C 122°)", "H1, H2, H3, H4, H5, H6, H8, H9 and H11": "1 C at 1.08 to 1.09 Å", "H7": "1 O at 1.01 Å, facing 1 O at 1.57 Å (O–H···O 153°)", "H10 and H13": "1 N at 1.02 to 1.03 Å, facing 1 O at 1.76 to 1.80 Å (N–H···O 162 to 173°)", "H12": "1 N at 1.05 Å, facing 1 O at 1.66 Å (N–H···O 171°)", "O1": "1 H at 1.01 Å and 1 C at 1.34 Å", "O2 and O3": "1 C at 1.25 to 1.28 Å", "N1": "2 H at 1.02 and 1.03 Å (122° apart) and 1 C at 1.33 Å", "N2": "1 H at 1.05 Å and 2 C at 1.35 and 1.36 Å (C–N–C 123°)", "Cl": "1 C at 1.74 Å"}, "lowest_mixture_of_other_formulas": [{"formula": "C", "share_of_atoms": 0.406}, {"formula": "NH3·H2O", "space_group": "Pbca", "share_of_atoms": 0.219, "formation_energy_eV_per_atom": -0.675}, {"formula": "H2O", "space_group": "R-3", "share_of_atoms": 0.188, "formation_energy_eV_per_atom": -1.067, "structure_is_from": "the Materials Project"}, {"formula": "NH4Cl", "space_group": "P-43m", "share_of_atoms": 0.188, "formation_energy_eV_per_atom": -0.706, "structure_is_from": "the Materials Project"}], "energy_above_that_mixture_meV_per_atom": 201}, "measured": ["Measured at 100 K: a = 9.004 Å, b = 5.767 Å, c = 12.617 Å and β = 90.42° (Thanigaimani et al., Acta Crystallographica E, 2013; COD 2237180). The relaxed volume is 5.6% smaller. In the measured cell, the relaxed fractional coordinates put every atom but H within 0.19 Å of its measured place, and every H within 0.36 Å. A measured place of H is often rough, above all where it was found with X-rays, which hardly see H and put it too near the atom that it is bonded to. One C atom's nearest C in the measured crystal lies at 1.35 Å, and in the relaxed one those two lie 1.41 Å apart. Either the calculation or the measurement may be at fault, since published coordinates are often much less sure than the cell."], "notes_on_the_results": {"notes": ["DFT reaches this structure both by itself and after a learned potential has taken the relaxation's first steps. No distortion of lower symmetry was looked for, except any that an order of spins or orbitals brings, so the crystal may be unstable against one.", "Its volume ends 6% smaller than in the measured structure from which it began. The calculation leaves out thermal and zero-point expansion.", "The strongest bonds, judged by their lengths, form separate C₆H₉N₂ and C₇H₄O₃Cl groups, and the shortest contact between those is H–O at 1.66 Å. Between atoms other than H it is O–N at 2.70 Å.", "No moments survive from a start with parallel spins.", "The band gap is indirect, from Γ to the zone-boundary point k = (0, 0.5, 0.5). The least direct gap lies at a point near k = (0.01, 0.37, 0.01). Here k is in the reciprocal axes of the conventional cell."]}, "run_times": {"relaxation_and_ground_state": ["The learned potential PET-MAD, first guess at the structure, which DFT may not use (64 atoms): 22 s on 4 vCPUs (Intel Xeon).", "r²SCAN+rVV10 single point, 2 runs (64 atoms, spin-polarised): 26 s (16 k-points) and 27 s (18 k-points) on 16 vCPUs (Intel Xeon).", "r²SCAN+rVV10 relaxation, 4 runs (64 atoms): from 16 s (18 k-points, 2 steps) to 55 s (72 k-points, 2 steps) on 16 vCPUs, summing to 2.6 min.", "r²SCAN+rVV10 single point with band energies, 3 runs (64 atoms, 18 k-points): from 25 s (bands at 23 k-points) to 36 s (bands at 37 k-points) on 16 vCPUs (Intel Xeon), summing to 91 s.", "Together these used 82 vCPU-minutes."]}}